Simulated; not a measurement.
{"formula": "NiAl", "space_group": "P2_13", "property": "optical response and colour of a metal", "method": {"name": "r²SCAN", "program": "dft", "known_error": "In our tests on 21 metals, its reflectance near 633 nm missed the measured one by 4 percentage points in the median, but by 19 to 28 in copper, TiN and AuAl₂, and in an earlier test by 38 in VN."}, "notes": ["The spectrum is that of independent particles, without local fields or spin–orbit coupling. The free electrons' damping isn't calculated, but taken as 0.1 eV. The transitions between bands are smeared by 0.1 eV, and their lifetimes, which would smooth peaks and dips, are left out.", "A reflectance is a flat surface's at normal incidence, and the colour is that of its mirror reflection in daylight. They and ε are means over polarisations. The film is free-standing and has that mean ε, and the sunlight is AM1.5G. The sphere is far smaller than the wavelength, and a value for a range is a mean over photon energy. The dip is the lowest clear local minimum from 390 to 750 nm, and its place is only rough.", "The lowest plasmon is taken as the first energy at which ε₁ rises through zero with an ε₂ under 2, or under 5 if that zero is sharp. The strongest peak of energy loss can lie far higher. Over 8 eV ε₁ often grazes zero, so the plasmon can be many eV wide, and another zero could have counted. Its energy hasn't been tested against measurement."], "values": {"unscreened_plasma_energy_of_free_electrons_eV": 2.84, "lowest_plasmon_eV": 18.73, "interband_onset_eV": null, "reflectance_percent": {"450 nm": 55, "550 nm": 45, "633 nm": 42, "650 nm": 43}, "permittivity_at_633_nm": {"ε1": 4.9, "ε2": 13}, "dip_in_reflectance": {"wavelength_nm": 620, "reflectance_percent": 41}, "interband_ε2": {"0.5 eV": 24, "0.75 eV": 58, "1 eV": 39, "1.25 eV": 32, "1.5 eV": 25, "2 eV": 13, "3 eV": 14, "5 eV": 10}, "colour_CIELAB": {"L*": 73, "a*": -2, "b*": -9, "C*": 9}, "sunlight_absorbed_by_an_opaque_piece_percent": 46, "daylight_through_a_10_nm_film_percent": 26, "absorption_of_a_small_sphere_in_water_um2_per_um3": {"400 to 700 nm": 13, "700 to 1350 nm": 5.3}, "mean_interband_ε2_from_800_to_2500_nm": 38}, "structure": {"cell": {"a": 4.578}, "sites": [["Ni", "4a", 0.1041, 0.1041, 0.1041], ["Al", "4a", 0.4054, 0.4054, 0.4054]], "relaxed_in": "r²SCAN", "starting_structure": "a calculated one from the Alexandria database"}, "ground_state": {"method": "r²SCAN", "program": "dft", "energy_above_hull_meV_per_atom": 34, "magnetic_order": "none"}, "notes_on_the_results": {"notes": ["The mean ε₁ first rises through zero at 0.37 eV, but with an ε₂ of 29 that is too damped to count as a plasmon. The lowest zero that is sharp, or has little loss, is the plasmon at 18.73 eV.", "Up to 8 eV, the mean ε₂ of the transitions between bands has local peaks of 58 at 0.8 eV, 25 at 2.5 eV and 15 at 4.2 eV. It is already over 1 at 0.3 eV, the lowest energy that is looked at, so no onset is given. A clear window, in which it stays under 1 just above the plasmon, is looked for only where the plasmon lies under 5 eV.", "Between 0.5 and 5 eV, a small sphere of it in water absorbs with its most prominent peak at 3.84 eV, where its cross-section for each volume is 32 μm² per μm³ and ε is 1.3 + 11i. By 5 eV that cross-section has risen further, to 50. The sphere's plasmon needs ε₁ near −3.5 and a small ε₂.", "The remaining notes are on the crystal's structure and ground state.", "The crystal lies 34 meV per atom above another structure of this formula, a measured one (COD 9008802) in space group Pm-3m."]}, "run_times": {"this_property": ["r²SCAN single point with independent-particle optics (8 atoms, 686 k-points, 96 bands, k·p interpolation between the k-points): 50 s on 4 vCPUs (AMD EPYC)."]}}